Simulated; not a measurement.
{"step": "acac* → CH3C(O)CHC(CH2)O* + H*", "abbreviations": {"acac": "acetylacetonate, C5H7O2"}, "face": "IrAl(110)", "about": "Part of a network of reactions for the thermal atomic layer deposition of IrAl on itself. The slab was cut from the crystal at rev-vdW-DF2's lattice (a = 3.006 Å), and is 6.5 Å thick, with its lowest 50% of atoms held and Al and Ir outermost. In rev-vdW-DF2 it had the lowest surface energy, by only 1 to 3%, of 8 endings of 5 low-index faces that aren't polar, each in its smallest cell, at chemical potentials midway between those of the film's equilibria with its two neighbouring solids. In rev-vdW-DF2's tests of this slab with Cl, CO and an adatom, a finer k-mesh than the energies' moved an energy of adsorption by up to 0.04 eV (2.2%), a wider cell (where the site was the same) by 0.02 eV (1.0%), and more held layers by 0.08 eV (4.1%), where the percentages are of those energies' mean size.", "method": "Plane-wave PAW DFT in our DFT code. rev-vdW-DF2 made the structures and vibrations, from starts that learned potentials proposed, and r²SCAN+rVV10, optB88-vdW and RPBE are single points on those structures. optB88-vdW is close kin to rev-vdW-DF2, so their agreement shows little, and RPBE has no dispersion, so it binds large fragments too weakly. A star marks what is adsorbed. Each fragment is alone in its cell on a clean face, where a film that grows is crowded and rough. Energies are electronic, with no zero-point energy unless they say so. The slab is Al32Ir32, with its lowest 32 atoms held, in a cell of 1.02 nm² by 25 Å, with a dipole correction. Its k-mesh is 2×2 shifted for structures and 3×3 for energies, which are extrapolated from a Gaussian smearing of 0.2 eV. Each energy had a search for lower electronic states. rev-vdW-DF2's also tested for a magnet, and the other methods have spin only where it found one. Wavenumbers are with the slab held still, so by the reduced mass the stretch of a bond to one of its atoms is too low, by up to about half where that atom is much the lighter. Reactants and products are each at their lowest found, and apart, from runs that aren't among those timed here. Atoms count as bonded within 1.22 times the sum of their covalent radii plus 0.1 Å, and hollows of different stacking aren't told apart.", "search": "The learned potential PET-MAD began 18 scans and 40 guesses with the bonds half made, and refined the lowest, which it also tried at 24 other places. Another learned potential climbed from 32 copies of the lowest tops. DFT tried 2 of the lowest paths, and a lower one may exist. Moves between sites and conformers are taken to be faster than the step. One calculator jumped between all these structures, which is the likely cause of any warning on its trajectory's energy.", "known_errors": ["Against 15 barriers of small molecules on Ru, Rh, Ir and NiAl, derived from measurements (three are those of functionals that match molecular beams, one of them RPBE), the mean absolute error was 0.41 eV (46% of the mean size) in rev-vdW-DF2, 0.50 (55%) in r²SCAN+rVV10, 0.35 (39%) in optB88-vdW and 0.16 (18%) in RPBE. On average rev-vdW-DF2 put the 7 from the gas 0.56 eV (77%) too low, the 5 splittings on the surface 0.29 eV (31%) too low and the 3 recombinations 0.28 eV (22%) too high. In rev-vdW-DF2, 29 differences between them of over 0.2 eV (0.87 on average) were 58% off, and 86% had the right sign. So rev-vdW-DF2 missed our pass mark (0.2 eV and 25%, with differences under 50% off and 85% right in sign). RPBE met it. Trends between faces are barely tested. No measured case had a halogen, a precursor or a large ligand, or was on Mo or a silicide.", "A random 162 steps were searched again on PET-MAD alone, about three times as hard and from another seed. In rev-vdW-DF2 its top was over 0.1 eV lower (about 14% of a typical barrier) in 24, and that much higher in 11. Only 10 of the lower ones were converged saddles that lead to the products, and those were at most 0.5 eV lower.", "As a test of the program alone, VASP made r²SCAN+rVV10 single points on the same structures for 1099 steps of smaller fragments without spin. Its barriers differed from our DFT code's by a mean 0.004 eV (0.6% of their mean size), and by at most 0.03."], "outcome": "The top is a saddle that was converged on DFT's forces, with a negative curvature along its mode. DFT relaxations from its two sides gave the structures before and after it. Those could stop at 0.05 eV/Å, so either may be a shelf and no true minimum.", "top_above_the_reactants_eV": {"rev-vdW-DF2": 0.64, "r²SCAN+rVV10": 0.56, "optB88-vdW": 0.67, "RPBE": 0.62, "range": "0.11 eV, 18% of their mean size (0.11 eV without RPBE)"}, "reaction_energy_eV": {"rev-vdW-DF2": -0.39, "r²SCAN+rVV10": -0.47, "optB88-vdW": -0.38, "RPBE": -0.39, "range": "0.09 eV, 22% of their mean size (0.09 eV without RPBE)", "signs": "agree"}, "rates": {"about": "By transition-state theory, at kT/h over the highest in free energy of the top and the two sides, with no tunnelling, diffusion or count of equivalent paths. Where two fragments meet, a constant is per site, and is to be multiplied by both coverages. The adsorbate's atoms vibrate harmonically on a rigid slab, with imaginary modes and those under 50 cm⁻¹ raised to that, which understates the entropy of what is loosely bound.", "°C": [200, 300, 400], "forward": {"rev-vdW-DF2_zero_point_change_to_the_top_eV": -0.12, "rev-vdW-DF2_prefactor_over_the_top_at_300_°C_per_s": "8.3e+12", "log10_rate_constant_per_s": {"rev-vdW-DF2": [7.4, 8.4, 9.1], "r²SCAN+rVV10": [8.2, 9.1, 9.7], "optB88-vdW": [7.0, 8.1, 8.9], "RPBE": [7.5, 8.5, 9.2], "range": [1.2, 1.0, 0.8], "range_without_RPBE": [1.2, 1.0, 0.8]}}, "backward": {"rev-vdW-DF2_zero_point_change_to_the_top_eV": -0.02, "rev-vdW-DF2_prefactor_over_the_top_at_300_°C_per_s": "4.0e+12", "log10_rate_constant_per_s": {"rev-vdW-DF2": [1.9, 3.8, 5.1], "r²SCAN+rVV10": [1.8, 3.7, 5.0], "optB88-vdW": [1.5, 3.5, 4.8], "RPBE": [2.0, 3.8, 5.2], "range": [0.5, 0.3, 0.4], "range_without_RPBE": [0.4, 0.3, 0.3]}}}, "in_rev-vdW-DF2": {"apart": {"acac*": "C to 1 Ir (×2); O to 1 Al and 1 Ir; O to 1 Al", "CH3C(O)CHC(CH2)O*": "C to 1 Ir (×2); C to 1 Al; O to 1 Al (×2)", "H*": "H to 1 Ir"}, "along_the_path": {"before": {"eV_against_the_top_on_the_structures_mesh": -0.34, "parting_C1–H4_Å": 1.1, "bonded": "O to 1 Al (×2); C to 1 Ir"}, "top": {"eV_against_the_top_on_the_structures_mesh": 0.0, "parting_C1–H4_Å": 1.44, "bonded": "C to 1 Ir (×2); H to 1 Ir; C to 1 Al; O to 1 Al (×2)"}, "after": {"eV_against_the_top_on_the_structures_mesh": -0.31, "parting_C1–H4_Å": 2.19, "bonded": "C to 1 Ir (×2); H to 1 Al and 1 Ir; C to 1 Al; O to 1 Al (×2)"}}, "at_the_top": {"bonds_to_the_slab_Å": {"C1–Ir(s)": [2.37], "H4–Ir(s)": [1.67], "C5–Al(s)": [2.44], "O6–Al(s)": [1.85], "C7–Ir(s)": [2.25], "O14–Al(s)": [1.88]}, "own_bonds_Å": {"C1–C5": 1.46, "C5–O6": 1.32, "C5–C7": 1.47, "C7–C9": 1.43, "C9–C10": 1.5, "C9–O14": 1.3}, "bader_charge_e": -1.18, "bader_charges_e": {"C1": -0.1, "C5": 0.65, "O6": -1.3, "C7": -0.1, "C9": 0.69, "C10": -0.0, "O14": -1.31}, "work_function_eV": {"clean": 5.22, "with_it": 4.34}, "d_band_centre_of_the_bonded_atoms_when_clean_eV": -1.69, "largest_move_of_a_slab_atom_Å": 0.28, "wavenumbers_cm-1": "643i 80 95 129 139 189 244 276 296 317 337 397 404 432 501 551 601 660 825 873 897 927 983 991 1056 1122 1159 1262 1308 1342 1363 1399 1411 1416 1444 1876 2920 2972 2988 3038 3055 3094", "structure_Å": "C1 0.00 0.00 2.30; H2 1.01 0.24 2.64; H3 -0.79 0.46 2.90; H4 -0.33 1.03 1.35; C5 -0.20 -1.42 2.04; O6 0.86 -2.20 1.98; C7 -1.50 -2.10 2.08; H8 -1.42 -3.10 2.50; C9 -2.72 -1.42 2.34; C10 -3.82 -2.10 3.10; H11 -3.78 -1.73 4.14; H12 -3.72 -3.19 3.10; H13 -4.81 -1.81 2.70; O14 -2.89 -0.15 2.09; Ir(s) -0.09 0.17 -0.07; Al(s) 0.94 -2.46 0.14; Ir(s) -1.82 -2.33 -0.13; Al(s) -2.77 0.22 0.24"}}, "run_times": ["a search for a fragment's poses with the learned potential PET-MAD (78 atoms): 433 s on 16 vCPUs (Intel Xeon).", "a search for a step's saddles with the learned potential PET-MAD (78 atoms): 832 s on 16 vCPUs (AMD EPYC).", "rev-vdW-DF2 search for a saddle and its ends in our DFT code, with the learned potential PET-MAD choosing the steps (78 atoms): 1,394 s on 16 vCPUs (Intel Xeon).", "rev-vdW-DF2 relaxation of a slab in our DFT code (64 atoms): 18 s on 16 vCPUs (AMD EPYC).", "rev-vdW-DF2 single point on a slab in our DFT code, with a search for lower electronic states, 3 runs (64 to 78 atoms): 13 to 641 s each on 16 vCPUs (AMD EPYC, Intel Xeon).", "r²SCAN+rVV10 single point on a slab in our DFT code, with a search for lower electronic states, 2 runs (64 to 78 atoms): 79 to 105 s each on 16 vCPUs (AMD EPYC).", "optB88-vdW single point on a slab in our DFT code, with a search for lower electronic states, 2 runs (64 to 78 atoms): 30 to 52 s each on 16 vCPUs (AMD EPYC).", "RPBE single point on a slab in our DFT code, with a search for lower electronic states, 2 runs (64 to 78 atoms): 19 to 88 s each on 16 vCPUs (AMD EPYC, Intel Xeon).", "searches for saddles and their ends with a learned potential, and not DFT (78 atoms): 23 s on one shared H100.", "rev-vdW-DF2 force constants of an adsorbate by finite differences in our DFT code, 3 runs (78 atoms): 426 to 1,246 s each on 16 vCPUs (AMD EPYC, Intel Xeon)."]}